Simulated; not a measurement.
{"fragment": "AlBr2", "formula": "AlBr2", "face": "Mo(111)", "about": "Part of a network of reactions for the thermal atomic layer deposition of Mo on itself. The slab was cut from the crystal at rev-vdW-DF2's lattice (a = 3.149 Å), and is 9.7 Å thick, with its lowest 50% of atoms held. In rev-vdW-DF2 its surface energy is 8% above that of the lowest face that was tried, (110). In rev-vdW-DF2's tests of this slab with Cl, CO and an adatom, a finer k-mesh than the energies' moved an energy of adsorption by up to 0.03 eV (1.5%), a wider cell (where the site was the same) by 0.010 eV (0.6%), and more held layers by 0.06 eV (3.7%), where the percentages are of those energies' mean size.", "method": "Plane-wave PAW DFT. rev-vdW-DF2 made the structures and vibrations, from starts that learned potentials proposed, and r²SCAN+rVV10, optB88-vdW and RPBE are single points on those structures. optB88-vdW is close kin to rev-vdW-DF2, so their agreement shows little, and RPBE has no dispersion, so it binds large fragments too weakly. A star marks what is adsorbed. Each fragment is alone in its cell on a clean face, where a film that grows is crowded and rough. Energies are electronic, with no zero-point energy unless they say so. The slab is Mo84, with its lowest 42 atoms held, in a cell of 1.20 nm² by 25 Å, with a dipole correction. Its k-mesh is 2×2 shifted for structures and 3×3 shifted for energies, which are extrapolated from a Gaussian smearing of 0.2 eV. Each energy had a search for lower electronic states. rev-vdW-DF2's also tested for a magnet, and the other methods have spin only where it found one. Free molecules and solids were relaxed in rev-vdW-DF2 too, in cells and meshes of their own, and each method has one cutoff for them and the slab. Atoms count as bonded within 1.22 times the sum of their covalent radii plus 0.1 Å, and hollows of different stacking aren't told apart. Wavenumbers are with the slab held still, so by the reduced mass the stretch of a bond to one of its atoms is too low, by up to about half where that atom is much the lighter.", "search": "The learned potential PET-MAD relaxed 112 starts, which were made by docking it at random sites. It then tried 64 changes to the lowest. Another learned potential relaxed 144 more starts. DFT relaxed 2 of the proposed structures.", "known_errors": ["Against 9 binding energies of H, O and small molecules on Ru, Rh and Ir, derived from measurements, the mean absolute error was 0.33 eV (29% of the mean size) in rev-vdW-DF2, 0.49 (43%) in r²SCAN+rVV10, 0.33 (29%) in optB88-vdW and 0.29 (25%) in RPBE. In rev-vdW-DF2, all of them were too strong. RPBE's error is mostly that of NH₃ and two alkanes, which it binds too weakly or not at all. In rev-vdW-DF2, 7 differences between them of over 0.2 eV (0.61 on average) were 25% off, and 100% had the right sign. So rev-vdW-DF2 missed our pass mark (0.2 eV and 25%, with differences under 50% off and 85% right in sign). Trends between faces are barely tested. No measured case had a halogen, a precursor or a large ligand, or was on Mo or a compound.", "In all 26 whole reactions that were checked against tabulated enthalpies (of metal halides, carbonyls and RuO₄), all four methods put the way from the gaseous precursor to the film too far uphill, by a mean 1.6 to 1.9 eV a molecule (47% to 57% of the mean size). Their spread doesn't show this error, and how it's shared among the steps is unknown.", "A random 75 early fragments were searched again, about three times as hard and from another seed. In rev-vdW-DF2 that found a state over 0.1 eV lower (3% of a mean formation energy) in 6 of them, by at most 0.8 eV. The larger ones among them had had about 50 to 65 starts on PET-MAD, where later ones have 112."], "first_starts_that_became_something_else_on_PET-MAD": {"Al* + 2 Br*": 51, "AlBr* + Br*": 49}, "formation_energy_eV": {"reaction": "Al(solid) + 2 HBr(g) → AlBr2* + H2(g)", "rev-vdW-DF2": -5.19, "r²SCAN+rVV10": -5.58, "optB88-vdW": -5.31, "RPBE": -4.39, "range": "1.19 eV, 23% of their mean size (0.39 eV without RPBE)", "signs": "agree"}, "in_rev-vdW-DF2": {"bonded": "Al to 7 Mo; Br to 1 Mo (×2)", "bonds_to_the_slab_Å": {"Al1–Mo(s)": [2.66, 2.73, 2.86, 2.88, 3.06, 3.09, 3.17], "Br2–Mo(s)": [2.6], "Br3–Mo(s)": [2.6]}, "own_bonds_Å": {"Al1–Br2": 2.59, "Al1–Br3": 2.57}, "bader_charge_e": -0.28, "bader_charges_e": {"Al1": 1.02, "Br2": -0.65, "Br3": -0.65}, "work_function_eV": {"clean": 4.27, "with_it": 4.56}, "d_band_centre_of_the_bonded_atoms_when_clean_eV": -0.17, "largest_move_of_a_slab_atom_Å": 0.15, "wavenumbers_cm-1": "32 40 48 95 135 145 180 231 292", "structure_Å": "Al1 0.00 0.00 1.10; Br2 -1.32 -1.60 2.64; Br3 -0.59 1.98 2.63; Mo(s) -0.10 0.03 -1.56; Mo(s) -2.57 0.51 -0.69; Mo(s) 1.59 1.95 -0.69; Mo(s) 0.74 -2.37 -0.69; Mo(s) -1.83 -1.97 0.12; Mo(s) -0.97 2.52 0.11; Mo(s) 2.47 -0.46 0.01"}, "doubts": ["Some of these results are doubtful; see the notes after them."], "notes_on_the_results": {"doubts": ["In DFT 1 of its 2 starts didn't stay whole, and the lowest of those became AlBr* + Br*, so this minimum may be a high and short-lived one, whose energy is no guide to how strongly the face binds it."]}, "run_times": ["a search for a fragment's poses with the learned potential PET-MAD (87 atoms): 635 s on 16 vCPUs (Intel Xeon).", "relaxations with a learned potential, and not DFT (87 atoms): 14 s on one shared H100.", "rev-vdW-DF2 relaxation of a slab, 3 runs (84 to 87 atoms): 71 to 294 s each on 16 vCPUs (AMD EPYC, Intel Xeon).", "rev-vdW-DF2 single point on a slab, with a search for lower electronic states, 3 runs (84 to 87 atoms): 55 to 929 s each on 16 vCPUs (AMD EPYC, Intel Xeon).", "r²SCAN+rVV10 single point on a slab, with a search for lower electronic states, 2 runs (84 to 87 atoms): 183 to 207 s each on 16 vCPUs (AMD EPYC).", "optB88-vdW single point on a slab, with a search for lower electronic states, 2 runs (84 to 87 atoms): 78 to 81 s each on 16 vCPUs (AMD EPYC, Intel Xeon).", "RPBE single point on a slab, with a search for lower electronic states, 2 runs (84 to 87 atoms): 168 to 250 s each on 16 vCPUs (Intel Xeon).", "rev-vdW-DF2 force constants of an adsorbate by finite differences in the DFT code (87 atoms): 347 s on 16 vCPUs (AMD EPYC)."]}